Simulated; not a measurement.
{"formula": "Na2TbScSe4", "space_group": "P2/m", "property": "effective masses", "method": {"name": "r²SCAN without spin–orbit coupling or phonons, as the bare bands' conductivity masses, averaged over each edge's carriers at 300 K", "program": "Our DFT code and BoltzTraP2 26.3.1", "known_error": "We have no test with 4f electrons in the core, and in our tests against HSE06 with spin–orbit coupling, r²SCAN's mean masses were 8% off for the electrons of 12 semiconductors and 13% off for the holes of nine, which were mostly too light."}, "notes": ["A carrier's mass is the harmonic mean over directions.", "The distance to the next band is the least at one k-point, among the states within 0.1 eV of the edge.", "Real 4f levels, which are left out, can lie within the gap, and then take the place of a band edge.", "Coordinates of k are in the reciprocal axes of the conventional cell.", "The remaining notes are on the crystal's structure and ground state.", "Tb is calculated as trivalent, with its 4f electrons held in the core, so their moment and levels are left out. Its PAW file is pslibrary's, regenerated with an added f projector that was set by agreement with VASP.", "The gap in r²SCAN is typically 20 to 30% too narrow, by our tests."], "structure": {"cell": {"a": 6.996, "b": 4.039, "c": 7.287, "beta": 108.66}, "sites": [["Na", "1a", 0, 0, 0], ["Na", "1e", 0.5, 0.5, 0], ["Tb", "1f", 0, 0.5, 0.5], ["Sc", "1g", 0.5, 0, 0.5], ["Se", "2m", 0.2545, 0, 0.7287], ["Se", "2n", 0.2701, 0.5, 0.2776]], "relaxed_in": "r²SCAN", "starting_structure": "a calculated one from the Alexandria database"}, "values": {"electron_mass_mₑ": 0.74, "electron_masses_by_direction_mₑ": {"along b": 0.56, "at 4° from a": 0.69, "at 4° from the normal to the ab plane": 1.2}, "electron_density_of_states_mass_mₑ": 1.3, "effective_density_of_conduction_states_at_300_K_per_cm3": 3.5e+19, "conduction_bottom_at": "zone-boundary point k = (0.5, 0.5, −0.5)", "distance_to_the_next_conduction_band_eV": 0.05, "hole_mass_mₑ": 0.68, "hole_masses_by_direction_mₑ": {"along a": 0.47, "along b": 0.5, "normal to the ab plane": 4.0}, "hole_density_of_states_mass_mₑ": 1.2, "effective_density_of_valence_states_at_300_K_per_cm3": 3.5e+19, "valence_top_at": "Γ", "distance_to_the_next_valence_band_eV": 0.0}, "ground_state": {"method": "r²SCAN", "program": "our DFT code", "energy_above_hull_meV_per_atom": 12, "magnetic_order_without_4f_moments": "none"}, "notes_on_the_results": {"notes": ["The conduction band comes within 0.02 eV of its bottom at Γ too."]}, "run_times": {"this_property": ["Our DFT code, r²SCAN single point with band energies (8 atoms, 54 k-points, bands at 78 k-points): 20 s on 4 vCPUs (Intel Xeon).", "Our DFT code, r²SCAN single point with band energies, 4 runs (8 atoms, 54 k-points): from 13 s (bands at 299 k-points) to 17 s (bands at 263 k-points) on 16 vCPUs (Intel Xeon), summing to 59 s.", "BoltzTraP2, band interpolation and Boltzmann transport (8 atoms, 5 bands, 604 irreducible k-points): 6 s on 4 vCPUs (AMD EPYC).", "Together these used 17 vCPU-minutes."]}}